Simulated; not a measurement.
{"formula": "TiCu2", "space_group": "Cmcm", "property": "electric field gradients and quadrupole couplings", "method": {"name": "r²SCAN", "program": "dft", "known_error": "In our tests on 74 crystals, none a known magnet or with a U, 83 quadrupole couplings lay typically 10% from the measured ones, but small ones can be far off, and in four salts with nearly degenerate d orbitals Fe's Mössbauer splittings were mostly 1.6 to 3 times too large."}, "notes": ["The gradients are for atoms at rest. Vzz is the tensor's principal value of largest size. A coupling is the size of eQVzz/h, for the isotope's tabulated quadrupole moment Q (Stone, IAEA, INDC(NDS)-0833, 2021).", "The gradients are those of the magnetic state, whose order, uneven filling of the orbitals or slight distortion can give a site a gradient or an asymmetry that the structure's symmetry forbids. Where it makes a site's atoms differ, the largest is given. An NQR line leaves out the hyperfine field of that order, which would split it.", "The remaining notes are on the crystal's structure and ground state.", "r²SCAN can give a metal moments that are too large, or that the real one lacks, and can choose the wrong order."], "caution": "Some of these results are doubtful; see the notes after them.", "values": {"sites": {"Ti": {"Vzz_1e21_V_per_m2": 1.92, "asymmetry": 0.27, "isotope": "49Ti", "quadrupole_coupling_size_MHz": 11.4, "highest_NQR_line_MHz": 2.43}, "Cu": {"Vzz_1e21_V_per_m2": 1.51, "asymmetry": 0.21, "Vzz_axis": "at 59° to its shortest bond (to Cu)", "isotope": "63Cu", "quadrupole_coupling_size_MHz": 8.01, "highest_NQR_line_MHz": 4.04}}}, "structure": {"cell": {"a": 7.946, "b": 4.527, "c": 4.371}, "sites": [["Ti", "4c", 0, 0.2054, 0.25], ["Cu", "8g", 0.1729, 0.6875, 0.25]], "relaxed_in": "r²SCAN", "starting_structure": "a calculated one from the Materials Project"}, "ground_state": {"method": "r²SCAN", "program": "dft", "energy_above_hull_meV_per_atom": 0, "magnetic_order": "antiferromagnetic"}, "notes_on_the_results": {"notes": ["By Löwdin's projections, Cu's d orbitals hold 9.68 electrons, and dxy + dx²−y² − (dxz + dyz)/2 − dz² is +0.03, with z along the axis of Vzz. These counts move charge from anions to cations, so they compare only between sites with like neighbours, and to about 0.03 electron. A positive imbalance makes Vzz more positive, but uneven p orbitals, which aren't counted, often outweigh it.", "At Ti, a coarser mesh of k-points may change the gradient by up to a quarter, or by 0.04 × 10²¹ V/m² where it is small."]}, "run_times": {"this_property": ["r²SCAN single point with electric field gradients, 2 runs (12 atoms, spin-polarised): 12 s (576 k-points) and 21 s (1,188 k-points) on 16 vCPUs (AMD EPYC).", "r²SCAN single point (12 atoms, 576 k-points, spin-polarised): 46 s on 16 vCPUs (AMD EPYC).", "Together these used 21 vCPU-minutes."]}}